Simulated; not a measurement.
{"formula": "HfZn2", "space_group": "Fd-3m", "property": "the elastic constants, and the bulk, shear and Young's moduli, in a hybrid", "method": {"name": "small strains in a hybrid, starting from the crystal as relaxed in PBE0", "program": "dft", "run_in": "PBE0", "in_general": "The crystal is strained slightly along each independent direction, in the hybrid that relaxed it and its own magnetic order. Each cell's atoms are relaxed on a coarse k-mesh, and r²SCAN's change of stress on a fine one corrects for that, except in a magnetic or correlated insulator, or where a strain nearly closes r²SCAN's gap. The moduli are Hill's means at 0 K. The DFT code relaxes the crystal and each strained cell's atoms, and gives the stresses. Our own scripts combine them and fit the constants.", "caveats": ["The DFT code strained the relaxed crystal in PBE0. Its largest moment is 0.57 μB. Its stresses are corrected for a coarse k-mesh by runs of r²SCAN."]}, "caution": "Some of these results are doubtful; see the notes after them.", "values": {"bulk_modulus_in_GPa": 114, "shear_modulus_in_GPa": 80, "Young's_modulus_in_GPa": 194}, "structure": {"origin_choice": 2, "cell": {"a": 7.347}, "sites": [["Hf", "8a", 0.125, 0.125, 0.125], ["Zn", "16d", 0.5, 0.5, 0.5]], "relaxed_in": "PBE0", "starting_structure": "a measured one from the Crystallography Open Database"}, "notes_on_the_results": {"notes": ["The DFT code strained the relaxed crystal in PBE0. Its largest moment is 0.57 μB. Its stresses are corrected for a coarse k-mesh by runs of r²SCAN. r²SCAN has next to no gap there, so a second coarse mesh checks that correction. With unscreened exchange a metal's shear constants may be further off. HSE06 is poor for d metals. In a magnetic alloy or element, PBE0 has several states of the d orbitals, and one of lower symmetry may lie below this one. In our tests in HSE06 one did in four of eight such metals, by 0.04 to 0.21 eV per atom.", "Elastic constants in GPa (atoms relaxed under strains of about 2%): C₁₁ = 208, C₁₂ = 67.4, C₄₄ = 87.1.", "A polycrystal, by Hill's mean: bulk modulus 114 GPa, shear modulus 79.9 GPa, Young's modulus 194 GPa, Poisson's ratio 0.22.", "With 216 k-points on the coarse mesh in place of 125, the bulk and shear moduli are 115 and 81.5 GPa, and single strains' stiffnesses move by up to 4%.", "Held at PBE0's lattice and not its own, and with its atoms relaxed, r²SCAN gives a bulk modulus of 110 GPa and a shear modulus of 71.4 GPa."], "on_the_method": {"caveats": ["With 216 k-points on the coarse mesh in place of 125, the bulk and shear moduli are 115 and 81.5 GPa, and single strains' stiffnesses move by up to 4%.", "r²SCAN has next to no gap there, so a second coarse mesh checks that correction. With unscreened exchange a metal's shear constants may be further off. HSE06 is poor for d metals. In a magnetic alloy or element, PBE0 has several states of the d orbitals, and one of lower symmetry may lie below this one. In our tests in HSE06 one did in four of eight such metals, by 0.04 to 0.21 eV per atom."]}}, "run_times": {"this_calculation": ["r²SCAN relaxation in a fixed cell for the elastic constants, 3 runs (6 atoms, 13×13×13 k-mesh, spin-polarised): from 13 s (1 step) to 81 s (3 steps) on 16 vCPUs (AMD EPYC), summing to 2.9 min.", "PBE0 relaxation in a fixed cell for the elastic constants, 3 runs (6 atoms, 5×5×5 k-mesh, spin-polarised, 1 step): 42 to 87 s each on 16 vCPUs (AMD EPYC), summing to 3.5 min.", "r²SCAN single point for the elastic constants, 6 runs (6 atoms, spin-polarised): from 11 s (5×5×5 k-mesh) to 50 s (13×13×13 k-mesh) on 4 vCPUs, summing to 3.0 min.", "r²SCAN single point for the elastic constants, 2 runs (6 atoms, 13×13×13 k-mesh, spin-polarised): 39 to 43 s each on 16 vCPUs (AMD EPYC).", "PBE0 single point for the elastic constants, 2 runs (6 atoms, 6×6×6 k-mesh, spin-polarised): 2.2 to 6.1 min each on 16 vCPUs (AMD EPYC).", "Together these used 4.5 vCPU-hours."]}}